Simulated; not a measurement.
{"formula": "GeSi", "space_group": "F-43m", "property": "a dopant's or impurity's charge states, levels and formation energy", "of": {"defect": "interstitial Mn"}, "series": ["Guests between the atoms in GeSi (F-43m)", "Mn between the atoms in different crystals"], "results": {"r²SCAN": {"method": {"name": "r²SCAN supercell at one k-point, searched from several starting structures in PBEsol, corrected for its size, and set against HSE06's band edges, with the energies of the states that are stable or nearly so from a larger supercell of 128 atoms at four k-points", "program": "VASP 6.6.1 for the supercells and the alignment of the band edges, and our DFT code for the host's permittivities, gap in HSE06 and competing phases, with our own scripts for the search, the relaxations and the size correction", "known_error": "As it's run here, against 10 measured levels of interstitials (all in Si or Ge), this method was 0.08 eV off on average, or 7% of the gap (18% at worst), where guessing mid-gap is 27% off. Any that it didn't find in the gap (2) count as at its edge. That passed our mark. The tests of the method as it's run here weren't blind: the calculation, and our rules for which values count, were refined after results on those cases had been seen, though nothing was fitted to them. Formation energies were checked only for 8 interstitial 3d metals in Si, and were 0.43 eV (16%) from measured ones on average, and mostly too low.", "formation_energies": "They are VASP's, all lowered by 0.03 eV, which is our DFT code's difference from it on single points at a charge of +1, each with its own elements. That is because VASP's PAW files here are lighter."}, "values": {"host_band_gap_in_HSE06_eV": 1.09, "stable_charges": [2, 1, 0], "transition_levels": [{"charges": "+2/+1", "above_valence_band_eV": 0.24, "below_conduction_band_eV": 0.86}, {"charges": "+1/0", "above_valence_band_eV": 0.72, "below_conduction_band_eV": 0.38}], "formation_energy_with_fermi_level_at_valence_band_top_eV": {"+2": 1.83, "+1": 2.07, "0": 2.78, "-1": 3.94}, "formation_energy_with_fermi_level_in_mid_gap_eV": 2.61, "growth_for_these_energies": {"favours_the_defect": "most", "chemical_potentials_from_elements_at_0_K_eV": {"Mn": -0.83}, "in_equilibrium_with": ["the phases into which the crystal would decompose, in its place", "elemental Si", "solid Mn₄Si₇ from our own calculations"]}, "unpaired_electrons": {"+2": 5, "+1": 4, "0": 3}, "capture_of_a_carrier": {"charge_before": 0, "captures": "hole", "zero_phonon_line_eV": 0.72, "relaxation_energy_eV": 0.12, "mean_phonon_energy_meV": 34, "huang_rhys_factor": 3.6, "classical_barrier_to_nonradiative_capture_eV": 0.73, "emission_peak_if_radiative_eV": 0.59, "emission_width_at_300_K_eV": 0.2}}, "bader_charges": {"method": "Bader's partition of r²SCAN's density in our DFT code, on VASP's structures and spins, in units of e. They are usually much smaller than formal charges.", "by_the_cell's_charge": {"+2": {"guest": 0.84, "nearest_neighbours": [{"element": "Ge", "count": 6, "mean_charge": -0.35, "in_the_perfect_crystal": -0.35}, {"element": "Si", "count": 4, "mean_charge": 0.09, "in_the_perfect_crystal": 0.35}]}, "+1": {"guest": 0.62, "nearest_neighbours": [{"element": "Ge", "count": 6, "mean_charge": -0.37, "in_the_perfect_crystal": -0.35}, {"element": "Si", "count": 4, "mean_charge": 0.14, "in_the_perfect_crystal": 0.35}]}, "0": {"guest": 0.45, "nearest_neighbours": [{"element": "Ge", "count": 6, "mean_charge": -0.4, "in_the_perfect_crystal": -0.35}, {"element": "Si", "count": 4, "mean_charge": 0.2, "in_the_perfect_crystal": 0.35}]}}}, "second_code": {"method": "Our DFT code repeated the stable states in r²SCAN as single points on VASP's structures and spins, with its own PAW files and its own energies of the elements. It then searched each for a lower electronic state, with the spin free and the atoms held. The structures, the band edges, any change in a larger supercell and any hydrogen-like estimate are taken from the first calculation, so those aren't checked.", "levels_above_valence_band": {"(+2/+1)": {"VASP_eV": 0.24, "dft_eV": 0.23, "difference_as_percent_of_the_gap": -0.9}, "(+1/0)": {"VASP_eV": 0.72, "dft_eV": 0.71, "difference_as_percent_of_the_gap": -0.4}}, "formation_energy_from_the_elements_in_mid_gap": {"VASP_eV": 1.81, "dft_eV": 1.78, "difference_as_percent": -1.7}, "search_by_charge": {"+2": "It found no state more than 0.05 eV lower.", "+1": "It found no state more than 0.05 eV lower.", "0": "It found no state more than 0.05 eV lower."}}}, "HSE06": {"method": {"name": "HSE06 supercell at one k-point, with the atoms relaxed from where r²SCAN left them after a search in PBEsol, and corrected for its size, with r²SCAN's changes of energy in a larger supercell of 128 atoms at four k-points", "program": "Our DFT code, after the semilocal runs in VASP 6.6.1, with our own scripts for the search, the relaxations and the size correction", "known_error": "As it's run here, against 9 measured levels of interstitials (all in Si or Ge), this method was 0.13 eV off on average, or 12% of the gap (28% at worst), where guessing mid-gap is 26% off. Any that it didn't find in the gap (2) count as at its edge. That missed our pass mark, since it lacked over a fifth of the levels. It gave no value for 1 more. The tests of the method as it's run here weren't blind: the calculation, and our rules for which values count, were refined after results on those cases had been seen, though nothing was fitted to them."}, "values": {"host_band_gap_eV": 1.09, "stable_charges": [2, 1, 0], "transition_levels": [{"charges": "+2/+1", "above_valence_band_eV": 0.38, "below_conduction_band_eV": 0.71}, {"charges": "+1/0", "above_valence_band_eV": 0.95, "below_conduction_band_eV": 0.14}], "capture_of_a_carrier": {"charge_before": 2, "captures": "electron", "zero_phonon_line_eV": 0.71, "relaxation_energy_eV": 0.1, "mean_phonon_energy_meV": 33, "huang_rhys_factor": 3.0, "classical_barrier_to_nonradiative_capture_eV": 0.93, "emission_peak_if_radiative_eV": 0.61, "emission_width_at_300_K_eV": 0.18}}}, "DD-RSH-CAM": {"method": {"name": "DD-RSH-CAM supercell at one k-point, with the atoms relaxed from where r²SCAN left them after a search in PBEsol, and also from where the other hybrid did, and corrected for its size, with r²SCAN's changes of energy in a larger supercell of 128 atoms at four k-points", "program": "Our DFT code, after the semilocal runs in VASP 6.6.1, with our own scripts for the search, the relaxations and the size correction", "known_error": "As it's run here, against 9 measured levels of interstitials (all in Si or Ge), this method was 0.23 eV off on average, or 20% of the gap (54% at worst), and mostly too high, where guessing mid-gap is 26% off. Any that it didn't find in the gap (2) count as at its edge. That missed our pass mark, since it lacked over a fifth of the levels. It gave no value for 1 more. The tests of the method as it's run here weren't blind: the calculation, and our rules for which values count, were refined after results on those cases had been seen, though nothing was fitted to them."}, "values": {"host_band_gap_eV": 1.01, "stable_charges": [2, 1, 0], "transition_levels": [{"charges": "+2/+1", "above_valence_band_eV": 0.73, "below_conduction_band_eV": 0.28}, {"charges": "+1/0", "above_valence_band_eV": 0.98, "below_conduction_band_eV": 0.03, "doubt": "One of its states may have a widely spread carrier, so it is less sure"}], "capture_of_a_carrier": {"check_of_the_relaxation_energy": {"method": "r²SCAN in VASP, on its own structures, corrected for each cell's size", "in_the_first_supercell_at_one_k_point_eV": 0.13, "in_128_atoms_with_four_k_points_eV": 0.08}, "charge_before": 1, "captures": "hole", "zero_phonon_line_eV": 0.73, "relaxation_energy_eV": 0.1, "mean_phonon_energy_meV": null, "huang_rhys_factor": null, "classical_barrier_to_nonradiative_capture_eV": null, "emission_peak_if_radiative_eV": 0.63, "emission_width_at_300_K_eV": 0.17}}}}, "formation_energy_from_the_elements_in_mid_gap": {"about": "The guest comes from its element at 0 K, and any atom that it replaces returns to its own, so no compound limits their chemical potentials. The Fermi level is in the middle of HSE06's gap, and each method has its own lowest charge there. The elements have r²SCAN's structures and magnetic orders in each method, but for weak moments and moves worth under 0.05 eV, and any change that r²SCAN found in a larger supercell is added in each. Unless it's noted otherwise, the r²SCAN and rev-vdW-DF2 values are VASP's, shifted by our DFT code's difference from it on single points in r²SCAN. The HSE06 value comes from the same code and supercells as its levels, with no dispersion forces. The rev-vdW-DF2 value comes from single points in VASP on r²SCAN's structures and spins, at each charge within 0.5 eV of the lowest in r²SCAN. HSE06's and rev-vdW-DF2's formation energies haven't been checked against measurements. The charge in mid-gap is +1 in r²SCAN, +1 in HSE06, 0 in rev-vdW-DF2. HSE06's value rests on elemental Mn, and a hybrid is poorly suited to a magnetic metal.", "r²SCAN": {"program": "VASP, shifted towards our DFT code", "charge": 1, "energy_eV": 1.78}, "HSE06": {"program": "our DFT code", "charge": 1, "energy_eV": 1.56, "by_charge_with_fermi_level_at_valence_band_top_eV": {"+2": 0.63, "+1": 1.01, "0": 1.96}}, "rev-vdW-DF2": {"program": "VASP, shifted towards our DFT code", "charge": 0, "energy_eV": 1.98}, "agreement": {"on_the_sign": "they agree", "spread_eV": 0.42, "spread_as_percent_of_the_mean_size": 24}}, "explaining_quantities": {"about": "These are for the first supercell, and the charges that came out stable, except those whose energy is only an estimate. Each functional relaxes from the last one's structure, and stops once it's predicted to gain under 8 meV more (16 in r²SCAN, after its first step), so distances may be a few hundredths of an Å off its own minimum, or still the last one's. One k-point can split bonds that should be equal, by as much as 6% for a soft centre in a narrow gap, and so a splitting of that size doesn't show a real distortion. A guest's move off its site may be false too. Orbitals are Kohn–Sham ones at the supercell's one k-point, which misses the band edges, and count from that functional's own valence-band top with no correction for the cell's charge, so they aren't transition levels. The nearest atoms needn't all be bonded.", "host_band_edges_on_r²SCAN's_structure_with_the_mean_potentials_aligned": {"r²SCAN": {"valence_band_top_eV": 0.0, "conduction_band_bottom_eV": 0.78}, "HSE06": {"valence_band_top_eV": -0.21, "conduction_band_bottom_eV": 0.89}}, "host_static_permittivity_in_r²SCAN_principal_values": [13.0, 13.0, 13.0], "r²SCAN": {"moments_and_shares": "within VASP's atomic spheres", "by_charge": {"+2": {"nearest_atoms_Å": {"Si": [2.47, 2.47, 2.52, 2.52], "Ge": [2.78, 2.82, 2.82, 2.82, 2.82, 2.88]}, "largest_move_of_a_host_atom_Å": 0.1, "the_cell's_moment_μB": 5, "moment_on_the_guest_μB": 3.92, "highest_filled_orbital": {"eV": -0.22, "percent_on_the_guest": 3}, "lowest_empty_orbital": {"eV": 0.38, "percent_on_the_guest": 70}}, "+1": {"nearest_atoms_Å": {"Si": [2.41, 2.46, 2.48, 2.48], "Ge": [2.77, 2.8, 2.8, 2.81, 2.82, 2.88]}, "largest_move_of_a_host_atom_Å": 0.1, "the_cell's_moment_μB": 4, "moment_on_the_guest_μB": 3.41, "highest_filled_orbital": {"eV": 0.2, "percent_on_the_guest": 67}, "lowest_empty_orbital": {"eV": 0.7, "percent_on_the_guest": 55}}, "0": {"no_atom_moved_in_this_functional": true, "nearest_atoms_Å": {"Si": [2.37, 2.38, 2.48, 2.48], "Ge": [2.71, 2.8, 2.8, 2.8, 2.8, 2.86]}, "largest_move_of_a_host_atom_Å": 0.1, "the_cell's_moment_μB": 3, "moment_on_the_guest_μB": 2.95, "highest_filled_orbital": {"eV": 0.5, "percent_on_the_guest": 57}, "lowest_empty_orbital": {"eV": 1.03, "percent_on_the_guest": 44}}}}, "HSE06": {"moments_and_shares": "Hirshfeld's and Voronoi's, in our DFT code", "by_charge": {"+2": {"nearest_atoms_Å": {"Si": [2.49, 2.49, 2.53, 2.54], "Ge": [2.79, 2.82, 2.82, 2.82, 2.83, 2.86]}, "largest_move_of_a_host_atom_Å": 0.11, "the_cell's_moment_μB": 5, "moment_on_the_guest_μB": 4.11, "highest_filled_orbital": {"eV": -0.31, "percent_on_the_guest": 1}, "lowest_empty_orbital": {"eV": 1.06, "percent_on_the_guest": 29}}, "+1": {"nearest_atoms_Å": {"Si": [2.41, 2.48, 2.5, 2.5], "Ge": [2.78, 2.8, 2.8, 2.81, 2.82, 2.87]}, "largest_move_of_a_host_atom_Å": 0.1, "the_cell's_moment_μB": 4, "moment_on_the_guest_μB": 3.55, "highest_filled_orbital": {"eV": 0.15, "percent_on_the_guest": 46}, "lowest_empty_orbital": {"eV": 1.29, "percent_on_the_guest": 15}}, "0": {"nearest_atoms_Å": {"Si": [2.38, 2.4, 2.5, 2.51], "Ge": [2.73, 2.81, 2.81, 2.81, 2.82, 2.86]}, "largest_move_of_a_host_atom_Å": 0.12, "the_cell's_moment_μB": 3, "moment_on_the_guest_μB": 3.27, "highest_filled_orbital": {"eV": 0.76, "percent_on_the_guest": 25}, "lowest_empty_orbital": {"eV": 1.47, "percent_on_the_guest": 6}}}}, "DD-RSH-CAM": {"moments_and_shares": "Hirshfeld's and Voronoi's, in our DFT code", "by_charge": {"+2": {"nearest_atoms_Å": {"Si": [2.51, 2.51, 2.55, 2.56], "Ge": [2.8, 2.83, 2.83, 2.83, 2.83, 2.86]}, "largest_move_of_a_host_atom_Å": 0.14, "the_cell's_moment_μB": 5, "moment_on_the_guest_μB": 4.36, "highest_filled_orbital": {"eV": -0.3, "percent_on_the_guest": 1}, "lowest_empty_orbital": {"eV": 1.16, "percent_on_the_guest": 10}}, "+1": {"nearest_atoms_Å": {"Si": [2.46, 2.52, 2.53, 2.55], "Ge": [2.8, 2.83, 2.83, 2.83, 2.84, 2.84]}, "largest_move_of_a_host_atom_Å": 0.13, "the_cell's_moment_μB": 4, "moment_on_the_guest_μB": 4.2, "highest_filled_orbital": {"eV": 0.76, "percent_on_the_guest": 15}, "lowest_empty_orbital": {"eV": 1.25, "percent_on_the_guest": 9}}, "0": {"nearest_atoms_Å": {"Si": [2.46, 2.54, 2.54, 2.54], "Ge": [2.77, 2.82, 2.82, 2.83, 2.83, 2.84]}, "largest_move_of_a_host_atom_Å": 0.14, "the_cell's_moment_μB": 5, "moment_on_the_guest_μB": 4.32, "highest_filled_orbital": {"eV": 0.9, "percent_on_the_guest": 9}, "lowest_empty_orbital": {"eV": 1.38, "percent_on_the_guest": 9}}}}}, "structure": {"host": {"relaxed_in": "r²SCAN", "relaxed_by": "our DFT code", "cell": {"a": 5.547}, "sites": [["Ge", "4a", 0, 0, 0], ["Si", "4c", 0.25, 0.25, 0.25]], "starting_structure": "a calculated one from the Materials Project"}, "defect_in_r²SCAN": {"supercell_vectors_Å": [[-8.32, 0.0, 8.32], [0.0, 8.32, 8.32], [-8.32, 8.32, 0.0]], "the_16_nearest_atoms_from_the_guest_by_charge_Å": {"+2": [["Si", -1.44, 1.39, 1.44], ["Si", 1.44, 1.39, -1.44], ["Si", -1.43, -1.5, -1.43], ["Si", 1.43, -1.5, 1.44], ["Ge", 0.0, 2.78, 0.0], ["Ge", -2.82, -0.05, 0.0], ["Ge", 2.82, -0.05, 0.01], ["Ge", -0.01, -0.05, -2.82], ["Ge", 0.0, -0.05, 2.82], ["Ge", 0.0, -2.88, 0.0], ["Si", 1.41, 4.12, 1.41], ["Si", -1.41, 4.13, -1.41], ["Si", -4.17, 1.36, -1.4], ["Si", 4.17, 1.36, 1.41], ["Si", -1.41, 1.36, -4.17], ["Si", 1.41, 1.36, 4.18]], "+1": [["Si", 1.37, -1.43, 1.36], ["Si", -1.4, -1.47, -1.4], ["Si", 1.45, 1.41, -1.43], ["Si", -1.44, 1.41, 1.45], ["Ge", -0.01, 2.77, 0.0], ["Ge", 0.0, -0.01, -2.8], ["Ge", -2.8, -0.02, 0.0], ["Ge", -0.01, -0.02, 2.81], ["Ge", 2.82, -0.02, -0.01], ["Ge", -0.01, -2.88, -0.01], ["Si", 1.39, 4.14, 1.39], ["Si", -1.4, 4.14, -1.4], ["Si", 1.39, 1.38, 4.16], ["Si", 4.16, 1.38, 1.4], ["Si", -1.4, 1.37, -4.17], ["Si", -4.17, 1.37, -1.4]], "0": [["Si", 1.35, -1.39, 1.35], ["Si", -1.36, -1.4, -1.36], ["Si", -1.46, 1.39, 1.45], ["Si", 1.46, 1.39, -1.46], ["Ge", 0.0, 2.71, 0.0], ["Ge", -0.03, -0.02, 2.8], ["Ge", 2.8, -0.02, -0.03], ["Ge", 0.03, -0.02, -2.8], ["Ge", -2.8, -0.03, 0.02], ["Ge", 0.0, -2.86, 0.0], ["Si", 1.38, 4.12, 1.38], ["Si", -1.38, 4.12, -1.38], ["Si", 1.38, 1.37, 4.15], ["Si", 4.16, 1.37, 1.38], ["Si", -1.39, 1.37, -4.16], ["Si", -4.16, 1.37, -1.39]]}}}, "notes": {"on all the methods": ["Charges from +3 to −1 were calculated, in a supercell of 54 atoms whose images lie 11.8 Å apart. There, at one mean-value k-point, away from Γ, VASP relaxed 77 defect structures with PBEsol, and then, with r²SCAN, the best at each charge that the defect held. A relaxation stops, often at its first step in the second functional, once it is predicted to gain under 4 meV more in the first or 8 meV in the second (16 after its first step), and that gain is counted. One that runs out of steps may have up to 50 meV left. The size correction (after Kumagai and Oba) uses a static permittivity of 13.0. Of the structures in PBEsol, 48 began from random places, at charges of +2, +1, 0 and −1. Where PBEsol left other forms near the best there, the lowest few were relaxed in r²SCAN too. That stage found no clearly lower state that is counted.", "Only its likeliest places and some random ones were calculated, so a lower one may have been missed.", "A guest that takes a host atom's site, and leaves that atom between the others, can count as this defect too, but the search often misses such forms. The values aren't compared with those of the two as separate defects, which may cost less.", "Only the nearest neighbours are listed, so longer bonds may be left out.", "Every value leaves out spin–orbit coupling, which in r²SCAN narrows the host's gap by 0.06 eV (7%).", "The host was relaxed with its symmetry kept. On a coarser k-mesh that both codes took, VASP's gap with the supercell's PAW files differs from our DFT code's in HSE06 by +0.009 eV (+0.9%), and in DD-RSH-CAM by +0.058 eV (+5.8%). The conduction-band bottom is set by our DFT code's gap, so depths below it from VASP's cells would change by as much against VASP's own.", "DD-RSH-CAM's share of exact exchange comes from the electronic permittivity in r²SCAN, and wasn't made self-consistent. Fitted to the screening in the random-phase approximation on r²SCAN's bands, its inverse range is 1.22 Å⁻¹.", "The search can still miss a lower structure. In 91 settled defects of a random sample, twelve further random starting structures at each charge that they held lowered the least energy at some Fermi level by over 0.1 eV in 11, in r²SCAN's first supercell. The median of those falls was 0.4 eV (17% of the gap), and the largest 1.9 eV. Counting unstable charges too, 27 of 424 states fell by over 0.1 eV. This record's values include no such further random structures.", "To scale any error here, 0.1 eV is 9.1% of this crystal's gap in HSE06. The tests and other runs of ours that the methods' notes cite mostly used earlier builds of the programs."], "on r²SCAN": ["Aligned by the mean electrostatic potential, HSE06's valence-band top lies 0.21 eV below r²SCAN's, and its conduction-band bottom 0.11 eV above r²SCAN's, whose gap is 0.78 eV with the supercell's settings. Unless it is said below, a deep level stays put while those edges move, so its depth changes by that edge's shift.", "With r²SCAN, VASP also relaxed the states that are stable or nearly so in a larger supercell, of 128 atoms whose images lie 15.7 Å apart, and corrected them likewise. That changed their energies by −0.04 eV at +2, +0.07 eV at +1, +0.09 eV at 0 and 0.00 eV at −1. In that cell they and the perfect crystal were last relaxed with four k-points in place of one, which by itself changed their energies by up to 0.05 eV. The results include those changes, while the structures and the relaxation that follows a capture are the first cell's. Any other charge takes the change of the nearest one that was repeated. Counting from the valence-band top, the first cell alone gave (+2/+1) at 0.13 eV; (+1/0) at 0.69 eV. A still larger cell might move (+2/+1) by up to as much again, either way.", "No negative state was found to be stable in the gap (though the crossing (0/−1) lies only 0.07 eV inside the conduction band).", "At a charge of +2, with five unpaired electrons and 90% of the atoms' spin on one Mn, it has 4 Si at 2.47 to 2.52 Å and 6 Ge at 2.78 to 2.88 Å. At a charge of +1, with four unpaired electrons and 93% of the atoms' spin on one Mn, it has 4 Si at 2.41 to 2.48 Å and 6 Ge at 2.77 to 2.88 Å. At a charge of 0, with three unpaired electrons and 93% of the atoms' spin on one Mn, it has 4 Si at 2.37 to 2.48 Å and 6 Ge at 2.71 to 2.86 Å.", "These energies put the crystal 14 meV per atom above its competing phases of other formulas, which is within the functional's error, so it is taken as level with them, which narrows the chemical potentials' range or fixes them. From its element at 0 K, whatever else that would form, it costs 0.83 eV less.", "At a charge of 0 the defect can capture a hole from the valence-band top, which frees 0.72 eV. The atoms then move, by 1.4 amu^½ Å in mass-weighted distance, and give 0.12 eV to phonons, so the emission peaks at 0.59 eV. Of that relaxation, 0.02 eV is the correction for the cell's size, mostly for the ions' polarisation beyond it. The motion and its forces are only those within the cell. By the forces that set off that motion, the phonons' mean energy is 34 meV, and so the Huang–Rhys factor is 3.6. That makes the band 0.15 eV wide at half its height in the cold, and 0.20 eV at 300 K. The two states' parabolas cross 0.73 eV up, which is the classical barrier to capture without light. Any error in HSE06's gap passes into these energies. Stiff modes rule the phonons' mean energy, so the Huang–Rhys factor is a lower bound. This isn't the light of a transition within Mn's own d or f shells, which wasn't calculated. In our tests of an earlier version of this method in GaN, emission peaks were 0.15 to 0.9 eV too low, or 4 to 26% of its gap.", "Where Mn has a partly filled d or f shell, its levels are less sure, since r²SCAN misplaces such a shell. That near the valence-band top, and at so high a charge, (+2/+1) may not lie in the gap at all, given the error of the correction for the cell's size.", "No formation energy is given at a charge of +3, where the spin that lay lowest in PBEsol had some of its charge in a band, so that the one that was kept may be an excited state.", "The chemical potentials rest on energies at 0 K in r²SCAN, by our DFT code, of the elements, the host and any competing phases, each relaxed within its symmetry and searched for lower magnetic states in small cells. Those phases were picked from lists of known and predicted crystals by earlier calculations and learned potentials' estimates, so one may have been missed. Unmeasured cells that seem to be only the host with a little of the guest weren't counted."], "on HSE06": ["Our DFT code then relaxed the perfect cell and seven of the defect's structures in HSE06, on the same lattice. The perfect cell's atoms hardly moved. The valence-band top is the perfect cell's highest level, moved by HSE06's step from its k-point to the true top, and the gap of 1.1 eV is HSE06's by our DFT code.", "At each structure's end our DFT code searched for a lower electronic state, with the net spin free. The atoms were held in that search, so it can miss a state that is lower only once they have moved. For the states that count it found none more than 0.03 eV lower.", "With r²SCAN, VASP also relaxed the states that are stable or nearly so in a larger supercell, of 128 atoms whose images lie 15.7 Å apart, and corrected them likewise. That changed their energies by −0.04 eV at +2, +0.07 eV at +1, +0.09 eV at 0 and 0.00 eV at −1. In that cell they and the perfect crystal were last relaxed with four k-points in place of one, which by itself changed their energies by up to 0.05 eV. HSE06 wasn't run in that cell, and its energies at those charges are given the same changes. A still larger cell might move a level by up to as much again, either way. Any other charge takes the change of the nearest one that was repeated.", "As the Fermi level rises through the gap, the defect's charge goes from +2 to +1, then 0. (+2/+1) lies 0.38 eV above the valence-band top and 0.71 eV below the conduction-band bottom. (+1/0) lies 0.95 eV above the valence-band top and 0.14 eV below the conduction-band bottom. No negative state was found to be stable in the gap (though the crossing (0/−1) lies only 0.27 eV inside the conduction band).", "Counting from the valence-band top, the study from r²SCAN's energies, in the same gap, has (+2/+1) at 0.24 eV; (+1/0) at 0.72 eV.", "At a charge of +2, with five unpaired electrons and 82% of the atoms' spin on one Mn, it has 4 Si at 2.49 to 2.54 Å and 6 Ge at 2.79 to 2.87 Å. At a charge of +1, with four unpaired electrons and 88% of the atoms' spin on one Mn, it has 4 Si at 2.41 to 2.50 Å and 6 Ge at 2.78 to 2.87 Å. At a charge of 0, with three unpaired electrons and 88% of the atoms' spin on one Mn, it has 4 Si at 2.38 to 2.51 Å and 6 Ge at 2.73 to 2.86 Å.", "In HSE06 some of the charge is in a band at a charge of +3, so that state is left out.", "The defect's own relaxation in HSE06 gained 0.01 eV at +2, 0.02 eV at +1, 0.03 eV at 0 and 0.02 eV at −1.", "At a charge of +2 the defect can capture an electron from the conduction-band bottom, which frees 0.71 eV. The atoms then move, by 1.3 amu^½ Å in mass-weighted distance, and give 0.10 eV to phonons, so the emission peaks at 0.61 eV. By the forces that set off that motion, the phonons' mean energy is 33 meV, and so the Huang–Rhys factor is 3.0. That makes the band 0.14 eV wide at half its height in the cold, and 0.18 eV at 300 K. The two states' parabolas cross 0.93 eV up, which is the classical barrier to capture without light. Any error in HSE06's gap passes into these energies. Stiff modes rule the phonons' mean energy, so the Huang–Rhys factor is a lower bound. This isn't the light of a transition within Mn's own d or f shells, which wasn't calculated. This hybrid's light, as it's calculated here, wasn't checked against measurement.", "Where Mn has a partly filled d or f shell, its levels are less sure, since its starting structures and spins come from semilocal functionals, and a hybrid too can misplace such a shell."], "on DD-RSH-CAM": ["Our DFT code then relaxed the perfect cell and eight of the defect's structures in DD-RSH-CAM, on the same lattice. The perfect cell's atoms hardly moved. The valence-band top is the perfect cell's highest level, moved by DD-RSH-CAM's step from its k-point to the true top, and the gap of 1.0 eV is DD-RSH-CAM's by our DFT code. DD-RSH-CAM's share of exact exchange falls from 100% at short range to 8% at long range, which is the inverse of the crystal's electronic permittivity, and is half way between at 0.4 Å.", "A carrier is widely spread in the hybrid. Such an electron's level is less sure, and for interstitial 3d metals in Si has come out too shallow.", "At each structure's end our DFT code searched for a lower electronic state, with the net spin free. The atoms were held in that search, so it can miss a state that is lower only once they have moved. At a charge of −1 the state that counts is that search's, with four unpaired electrons, and lies 0.12 eV below the state with two unpaired electrons from which the search began, which is part of its gain on relaxing.", "At a charge of −1 the defect was also relaxed from the structure and spin that it has in HSE06, which gave no clearly lower state that it holds tightly.", "With r²SCAN, VASP also relaxed the states that are stable or nearly so in a larger supercell, of 128 atoms whose images lie 15.7 Å apart, and corrected them likewise. That changed their energies by −0.04 eV at +2, +0.07 eV at +1, +0.09 eV at 0 and 0.00 eV at −1. In that cell they and the perfect crystal were last relaxed with four k-points in place of one, which by itself changed their energies by up to 0.05 eV. DD-RSH-CAM wasn't run in that cell, and its energies at those charges are given the same changes. A still larger cell might move a level by up to as much again, either way. Any other charge takes the change of the nearest one that was repeated.", "As the Fermi level rises through the gap, the defect's charge goes from +2 to +1, then 0. (+2/+1) lies 0.73 eV above the valence-band top and 0.28 eV below the conduction-band bottom. (+1/0) lies 0.98 eV above the valence-band top and 0.03 eV below the conduction-band bottom. No negative state was found to be stable in the gap (though the crossing (0/−1) lies only 0.21 eV inside the conduction band).", "Counting from the valence-band top, the study from r²SCAN's energies, in HSE06's gap of 1.1 eV, has (+2/+1) at 0.24 eV; (+1/0) at 0.72 eV. That puts (+2/+1) 0.86 eV and (+1/0) 0.38 eV below HSE06's conduction-band bottom.", "At a charge of +2, with five unpaired electrons and 87% of the atoms' spin on one Mn, it has 4 Si at 2.51 to 2.56 Å and 6 Ge at 2.80 to 2.86 Å. At a charge of +1, with four unpaired electrons and 91% of the atoms' spin on one Mn, it has 4 Si at 2.46 to 2.55 Å and 6 Ge at 2.80 to 2.84 Å. At a charge of 0, with five unpaired electrons and 84% of the atoms' spin on one Mn, it has 4 Si at 2.46 to 2.54 Å and 6 Ge at 2.77 to 2.84 Å.", "In DD-RSH-CAM some of the charge is in a band at a charge of +3, so that state is left out.", "The defect's own relaxation in DD-RSH-CAM gained 0.05 eV at +2, 0.13 eV at +1, 0.15 eV at 0 and 0.33 eV at −1. At a charge of 0 a carrier has a wide orbital, which in so small a cell gains up to 0.14 eV too much by exchange with itself, so it may be bound that much less.", "At a charge of +1 the defect can capture a hole from the valence-band top, which frees 0.73 eV. The atoms then move, by 1.1 amu^½ Å in mass-weighted distance, and give 0.10 eV to phonons, so the emission peaks at 0.63 eV. Of that relaxation, 0.04 eV is the correction for the cell's size, mostly for the ions' polarisation beyond it. The motion and its forces are only those within the cell. They relax too little within the cell for the phonons' energy to be told from noise, but by a classical estimate the band is 0.17 eV wide at half its height at 300 K. As it came, that energy is 39 meV, for a Huang–Rhys factor of 2.6, which is only for information. The two states' parabolas cross 0.97 eV up, which is the classical barrier to capture without light. Any error in DD-RSH-CAM's gap passes into these energies. This isn't the light of a transition within Mn's own d or f shells, which wasn't calculated. With so little relaxation the barrier can't be told from noise either. This hybrid's light, as it's calculated here, wasn't checked against measurement.", "Where Mn has a partly filled d or f shell, its levels are less sure, since its starting structures and spins come from semilocal functionals, and a hybrid too can misplace such a shell."]}, "run_times": ["HSE06 single point, with a search for lower states, in our DFT code, 2 runs (54 to 55 atoms): 10 to 25 s each on one H200.", "HSE06 relaxation, with a search for lower states, in our DFT code, 8 runs (54 to 55 atoms): 16 to 40 s each on one H200.", "HSE06 band edges of the host in our DFT code (2 atoms): 5 s on 16 vCPUs (AMD EPYC).", "DD-RSH-CAM single point, with a search for lower states, in our DFT code, 2 runs (54 to 55 atoms): 19 to 24 s each on one H200.", "DD-RSH-CAM relaxation, with a search for lower states, in our DFT code, 9 runs (54 to 55 atoms): 18 to 65 s each on one H200.", "DD-RSH-CAM band edges of the host in our DFT code (2 atoms): 8 s on 16 vCPUs (AMD EPYC).", "HSE06 single point of a reference in our DFT code (29 atoms): 716 s on 8 vCPUs (AMD EPYC).", "r²SCAN single point, with a search for lower states, in our DFT code, 4 runs (54 to 55 atoms): 42 to 126 s each on 8 vCPUs (AMD EPYC).", "r²SCAN single point of a reference in our DFT code (29 atoms): 75 s on 8 vCPUs (AMD EPYC)."]}